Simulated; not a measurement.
{"formula": "Ca3Ag4Al4", "space_group": "I-43m", "property": "orbital make-up of the electronic states", "method": {"name": "r²SCAN, with Löwdin's projections of the states", "program": "our DFT code", "known_error": "In our tests on 61 crystals, our DFT code and VASP agreed within 0.05 eV on a centre and 1 point on a share nine times in ten, but another choice of orbitals often changes a share by 10 to 60% of itself, and typically moves a centre by 0.1 eV, or by 0.3 for an early metal's d and 0.7 for a metal's p."}, "notes": ["Our DFT code projects the states on free atoms' orbitals, made orthogonal by Löwdin's method, and our own script averages over energy, so counts and shares are approximate.", "A shell's centre is the mean energy of the middle 80% of its filled states, over all its element's atoms, and its marks are the means around their 10% and 90% points. Its count includes its share of the bonds, so a formally empty shell has one too.", "Energies are from the Fermi level, and states are counted down to −12 eV, or −17 for Al 3p. A shell may have gaps between its marks, so its centre is a mean and needn't be a level. Weight in a distant band can pull a mark far out, and the centre too.", "Densities of states are of both spins, and are converged to about 5%, except beside narrow peaks and in dips. Those at the Fermi level are averaged over about 0.1 eV, so beside a steep edge they take in its tail.", "The rest of the states lies in shells that aren't named, such as most elements' outer s, or in no orbital, as between the atoms. Most metals' empty p shells aren't projected on, so their neighbours' counts and shares take in part of that weight.", "The empty d shell of Ca is projected on for the shares, and not for the counts.", "The d shell of Ca is wide enough to take in part of the neighbours' states, so its weight at the Fermi level can be too high."], "structure": {"cell": {"a": 7.924}, "sites": [["Ca", "6b", 0, 0.5, 0.5], ["Ag", "8c", 0.1952, 0.1952, 0.1952], ["Al", "8c", 0.3753, 0.3753, 0.3753]], "relaxed_in": "r²SCAN", "starting_structure": "a calculated one from the Alexandria database"}, "values": {"filled_shells": {"Ag 4d": {"electrons_per_atom": 9.8, "centre_eV": -5.71, "lower_mark_eV": -6.5, "upper_mark_eV": -5.1}, "Al 3p": {"electrons_per_atom": 2.9, "centre_eV": -2.93, "lower_mark_eV": -6.8, "upper_mark_eV": -0.6}}, "states_at_the_fermi_level_per_eV_per_atom": 0.63, "mean_states_per_eV_per_atom_in_ranges_from_the_fermi_level": {"−1.5 to 0 eV": 0.35, "−0.3 to 0 eV": 0.37, "0 to 0.3 eV": 0.62, "0 to 1.5 eV": 0.42}, "shares_at_the_fermi_level_percent": {"Ca 3d": 39, "Al 3p": 36, "Ag 4d": 4, "the rest": 22}, "states_at_the_fermi_level_per_eV_per_atom_of_its_element": {"Ca 3d": 0.89, "Ag 4d": 0.064, "Al 3p": 0.61}}, "ground_state": {"method": "r²SCAN", "program": "our DFT code", "energy_above_hull_meV_per_atom": 54, "magnetic_order": "none"}, "notes_on_the_results": {"notes": ["Within 1.5 eV of the Fermi level the density of states, per eV and atom and averaged over about 0.1 eV, is highest (0.79) at +0.10 eV. It stays above half of that from −0.13 to +0.23 eV. Within 1.5 eV of the Fermi level it is lowest (0.076) at −0.65 eV."]}, "run_times": {"this_property": ["Our DFT code, r²SCAN single point with density of states, 2 runs (11 atoms, 7×7×7 k-mesh, 12×12×12 k-mesh for the density of states): 17 to 18 s each on 16 vCPUs (AMD EPYC).", "Of these, the runs added for the analysis of the shells (methods run: r²SCAN) used 4.5 vCPU-minutes.", "Of these, the runs added for the analysis of the Fermi level (methods run: r²SCAN) used 4.8 vCPU-minutes.", "A calculation may also rest on runs that weren't added for it."]}}